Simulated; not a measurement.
{"property": "binding of a point defect to a dislocation", "host": "GaAs", "host_structure": "zinc-blende", "dislocation": "Frank partial of vacancy type", "burgers_vector": "1/3⟨111⟩, 3.27 Å long", "line": "⟨110⟩", "fault_plane": "{111}", "core": "As core", "form": "a bonding that the learned potential proposed, split or spread over 10 Å", "defect": "interstitial Ni", "series": ["Interstitials at the Frank partial of vacancy type (As core) in GaAs, by defect", "Interstitial Ni at the dislocations of GaAs, by dislocation"], "definition": "The defect's energy in the perfect crystal less that at its best place found at the core, each over the same cell without it, so that a positive value means attraction. The defect is defined by the atoms added and removed, and may take any shape. The main value has the Fermi level 58% of the way up each method's own gap, which is about as near to the middle as the clean cores stay neutral in both r²SCAN and HSE06, and on each side the charge that HSE06 makes stable there, among those found. The cores' own bands keep their filling.", "cell": "A periodic cell of 616 atoms, 16.0 Å long along the line, has two straight dislocations of opposite sign, joined by a ribbon of intrinsic stacking fault. Each lies 18 Å from the nearest other, and the cell was strained to cancel its mean stress, except along the line. The two cores are chemically unlike, and can carry opposite charges, which shifts each one's electrostatic potential. One dislocation takes the defect.", "method": "Plane-wave PAW DFT in our DFT code, at 0 K, with no vibrations or spin–orbit coupling. Every run has a cutoff of 330 eV (the middle of its fade, and below the program's default for many elements), with our DFT code's larger frozen core for As, and Gaussian smearing of 0.01 eV. r²SCAN relaxed the structures, at its own lattice. The values in HSE06 and a dielectric-dependent r²SCAN hybrid (8.6% exact exchange, which is 1/ε∞ in r²SCAN) are single points on those. Each supercell's energy follows our DFT code's search for lower electronic states, magnetic ones included. The reference is a perfect supercell of 576 atoms with the same length along the line. Forces are under 0.02 eV/Å, at the k-point (¼, ¼, ¼). Charged cells have Kumagai and Oba's correction, with r²SCAN's static permittivity (a mean of 13.7), and the two cells are aligned by the potential at the atoms farthest from the cores. A charge counts only where our own test finds its carriers bound to the defect, and not spread through the cell or along a core. A carrier that only a hybrid's own relaxation would trap is missed.", "search": "At the core the learned potential PET-OMat made 96 relaxations, from unlike hollows and other places and from random leaps. At each charge of the main search another learned potential relaxed 76 starts. In 256 more in all, the interstitial had changed places with a near atom. DFT relaxed 32 structures: the lowest of those, and at other charges its own lowest and some with a bond opened. The perfect crystal was searched likewise, with 7 in DFT.", "known_errors": "This kind of calculation missed its small check against measurements. In Si, r²SCAN binds neutral O 44% and neutral B 90% more strongly than measured, and neutral Au 53% more weakly, though measurements average over sites. A weaker check of sites, mostly against images of nitride alloys, passed with 9 of 10: in eight cases in GaN, AlN and diamond (four from one experiment) r²SCAN puts the solute on the observed side of the core, as its size alone would, and in GaN it picks the dislocation that gathers more Al, but not the one that gathers more Mg. Binding energies in other hosts, and the charge levels, are unchecked. In 15 repeats, a cell with 1.8 times the atoms changed r²SCAN's binding by 0.025 eV (3%) on average, and by up to 0.08 eV (20%) for a charged dopant in GaAs. In 5, a longer line changed it by 0.016 eV (1%) on average. In 29 random cases, two searches from different seeds, one twice as wide and neither with exchanges of atoms, gave main values within 0.05 eV in 25. For a vacancy and an interstitial in SiC they differed by 0.6 and 0.7 eV (19 and 66%). In 6 cases the energy at some charge differed by over 0.1 eV, so the other charges and the levels are less sure. On 67 bindings in 14 semiconductors, r²SCAN in VASP differed by 0.024 eV (2%) on average, and at most by 0.18 eV (43%), for Cu in InP. That leaves out five in which VASP ended in another spin state, and those in which it gave no value. In 58 tests of r²SCAN, PBEsol and RPBE on small cells, these settings gave forces within 0.5% of those at 600 eV with the default cores.", "doubts": ["A charged defect's binding here includes the electrostatic potential of a charged line, which depends on the distance to the other core, and in a real crystal on its screening.", "Some of these results are doubtful; see the notes after them."], "charge": {"at_the_core": 1, "in_the_perfect_crystal": 0}, "binding_energy_eV": {"r²SCAN": 1.07, "HSE06": 1.18, "dielectric-dependent r²SCAN hybrid": 1.18}, "agreement": "All find attraction. They span 0.11 eV, or 10% of their mean size.", "by_charge": {"+2": {"r²SCAN at the core": "3 As at 2.20–2.28 Å, 0.0 μB, but not stable while the clean core is neutral, so the core itself may hold these carriers", "r²SCAN in the perfect crystal": "leaves holes in a band"}, "+1": {"r²SCAN at the core": "1 Ga + 3 As at 2.27–2.33 Å, 1.0 μB", "r²SCAN in the perfect crystal": "3 As + 3 Ga at 2.35–2.50 Å, 1.0 μB", "binding_eV": {"r²SCAN": 1.46, "HSE06": 1.37}}, "0": {"r²SCAN at the core": "1 Ga + 3 As at 2.20–2.29 Å, 0.0 μB", "r²SCAN in the perfect crystal": "3 As + 3 Ga at 2.39–2.43 Å, 0.0 μB", "binding_eV": {"r²SCAN": 1.11, "HSE06": 0.93}}, "−1": {"r²SCAN at the core": "2 As + 3 Ga at 2.20–2.63 Å, 1.0 μB", "r²SCAN in the perfect crystal": "not calculated"}, "−2": {"r²SCAN at the core": "2 As + 3 Ga at 2.22–2.53 Å, 0.0 μB, but not stable while the clean core is neutral, so the core itself may hold these carriers", "r²SCAN in the perfect crystal": "leaves electrons in a band"}}, "charge_levels": {"about": "Transitions between the charges that count, in eV above the perfect crystal's valence edge, so with no shallow, hydrogen-like ones. HSE06 has only the charges that r²SCAN makes stable, or nearly so, in or near its gap, at the core or in the crystal. The core's are given only within the window in which the clean core stays neutral, as judged by the clean array's bands and by opening or forming a bond to trap two carriers, with like trials of one. Here it's narrowed by a deeper trap, which separate runs found by relaxing a guest's charged form without the guest.", "r²SCAN": {"crystal's_gap": 0.96, "in_the_perfect_crystal": {"+1/0": 0.17}, "window": [0.5, 0.77], "at_the_core": "none found", "binding_eV_with_the_Fermi_level_at_the_window's_ends": [1.13, 1.11]}, "HSE06": {"crystal's_gap": 1.36, "in_the_perfect_crystal": {"+1/0": 0.6}, "window": [0.74, 1.06], "at_the_core": {"+1/−1": 0.86}, "binding_eV_with_the_Fermi_level_at_the_window's_ends": [1.23, 1.32]}}, "by_place": {"about": "r²SCAN's binding at each unlike place that it relaxed, with the charge 0 there and in the perfect crystal.", "columns": ["x from the core's middle (Å)", "y", "the clean site's volume (% over the crystal's)", "nearest atoms", "binding (eV)"], "rows": [[-0.7, -0.1, 9.3, "1 Ga + 3 As at 2.20–2.29 Å", 1.11], [-0.5, 3.2, 3.4, "1 Ga + 3 As at 2.21–2.30 Å", 1.09], [-0.3, 2.4, 0.5, "3 As + 1 Ga at 2.19–2.40 Å", 0.99], [-1.5, 3.3, 4.9, "1 Ga + 4 As at 2.17–2.49 Å", 0.98], [-0.3, 2.3, 0.5, "3 As + 1 Ga at 2.19–2.33 Å", 0.98], [-0.2, 5.2, 0.4, "4 As + 3 Ga at 2.33–2.67 Å", 0.97], [1.5, 0.7, 2.5, "3 As + 3 Ga at 2.26–2.60 Å", 0.59], [-1.0, -4.0, 6.4, "2 As + 2 Ga at 2.19–2.44 Å", 0.32]]}, "structures_in_r²SCAN": {"about": "Of the main states. Atoms are given in Å from the guest, with z along the line, and at the core y normal to {111}. The crystal's nearest neighbours are 2.45 Å apart. An interstitial's clean site is the six nearest atoms of the clean cell. A Löwdin charge depends on its basis, and suits only a comparison of the two places.", "clean_core": {"period_ang": 8.02, "in_8.02_ang_of_line": {"rings_of_3_4_5_or_7_atoms": {"5": 7, "7": 7}, "atoms_without_their_four_usual_neighbours": {"As bonded to 1 As and 2 Ga": 1, "As bonded to 1 As and 3 Ga": 5, "As bonded to 3 Ga": 1}}, "shortest_and_longest_bonds_ang": {"Ga–As": [2.4, 2.64], "As–As": [2.52, 2.53]}, "least_and_greatest_bond_angle_deg": [88, 135]}, "at_the_core": {"ang_from_the_core's_middle": 0.6, "side": "away from the extra half-plane (stretched)", "clean_site's_Voronoi_volume_percent_over_the_crystal's": 9.3, "electron's_potential_energy_at_the_clean_site_over_the_far_atoms'_eV": -0.02, "nearest_atoms": "1 Ga + 3 As at 2.27–2.33 Å", "host_atoms_that_moved_over_0.3_bonds": 0, "Lowdin_charge_e": 0.63, "moment_added_to_the_cell_muB": 1.0, "guest's_Hirshfeld_moment_muB": 0.67, "charge_correction_eV": 0.05, "atoms": ["Ni 0.00 0.00 0.00", "Ga 0.27 2.25 0.18", "As 1.88 -1.02 0.82", "As -2.32 -0.04 -0.07", "As 1.25 0.87 -1.77", "As 0.79 2.27 2.62", "Ga -2.62 -2.54 -0.12", "Ga 1.84 -3.35 0.03", "Ga 0.16 0.46 -3.89", "As -0.49 -3.86 -0.73", "As 1.91 -1.09 3.32", "Ga -3.41 0.93 1.93", "Ga -3.45 0.91 -2.08", "Ga 0.17 0.49 4.19", "Ga 4.20 -0.48 0.14"]}, "in_the_perfect_crystal": {"nearest_atoms": "3 As + 3 Ga at 2.39–2.43 Å", "host_atoms_that_moved_over_0.3_bonds": 0, "Lowdin_charge_e": 0.48, "moment_added_to_the_cell_muB": 0.0, "relaxation_volume_from_the_cell's_pressure_ang3": 7.4, "atoms": ["Ni 0.00 0.00 0.00", "As -0.11 1.21 2.05", "As -0.11 1.21 -2.05", "As 1.07 -2.14 0.00", "Ga -1.34 2.02 0.00", "Ga -0.16 -1.31 -2.04", "Ga -0.16 -1.31 2.04", "As 3.33 1.18 0.00", "Ga 2.20 2.01 -2.02", "Ga 2.20 2.01 2.02", "Ga 3.37 -1.28 0.00", "Ga -3.60 -1.27 0.00", "As -3.64 1.18 0.00", "As -2.47 -2.11 -2.02", "As -2.47 -2.11 2.02"]}}, "notes_on_the_results": {"doubts": ["With the guest taken out again, with or without one displaced atom put back on its site, the dislocation relaxed up to 0.28 eV below the clean cell in r²SCAN. In every method such a fall is taken off the binding of each state whose core has changed in that way, which the main one's hasn't. A state that is only about halfway there is unsure by the whole fall, and a level includes any difference between its two charges' falls."]}, "run_times": ["r²SCAN relaxation of the host alone in the dipole's cell, with a search for lower electronic states, in our DFT code (616 atoms): 56 s on one H200.", "a search of a defect's sites and shapes, with the learned potential PET-OMat, 2 runs (576 to 616 atoms): 184 to 384 s each on 16 vCPUs (AMD EPYC, Intel Xeon).", "r²SCAN relaxation of the defect in the dipole's cell, with a search for lower electronic states, in our DFT code, 32 runs (617 atoms): 90 to 149 s each on one H100.", "relaxations with a learned potential, and not DFT, 15 runs (577 to 617 atoms): 6 to 26 s each on one shared H100.", "r²SCAN relaxation of the host after the guest has left, in the dipole's cell, with a search for lower electronic states, in our DFT code, 16 runs (616 atoms): 59 to 111 s each on one H100.", "HSE06 single point of the defect in the dipole's cell, with a search for lower electronic states, in our DFT code, 5 runs (617 atoms): 251 to 482 s each on one H100.", "HSE06 single point of the host alone in the dipole's cell, with a search for lower electronic states, in our DFT code (616 atoms): 108 s on one H200.", "r²SCAN relaxation of carriers that the clean core traps, in the dipole's cell, with a search for lower electronic states, in our DFT code, 2 runs (616 atoms): 76 to 83 s each on one H200.", "HSE06 single point of carriers that the clean core traps, in the dipole's cell, with a search for lower electronic states, in our DFT code (616 atoms): 102 s on one H200.", "r²SCAN relaxation of carriers that the clean core traps, in the dipole's cell, with a search for lower electronic states, in our DFT code, 6 runs (616 atoms): 65 to 167 s each on one H100.", "HSE06 single point of carriers that the clean core traps, in the dipole's cell, with a search for lower electronic states, in our DFT code, 2 runs (616 atoms): 119 to 142 s each on one H100.", "dielectric-dependent r²SCAN hybrid single point of the defect in the dipole's cell, with a search for lower electronic states, in our DFT code (617 atoms): 228 s on one H100.", "dielectric-dependent r²SCAN hybrid single point of the host alone in the dipole's cell, with a search for lower electronic states, in our DFT code (616 atoms): 134 s on one H200.", "r²SCAN relaxation of the host alone in the perfect supercell, with a search for lower electronic states, in our DFT code (576 atoms): 41 s on one H100.", "r²SCAN relaxation of the defect in the perfect supercell, with a search for lower electronic states, in our DFT code, 6 runs (577 atoms): 60 to 193 s each on one H200.", "r²SCAN relaxation of the defect in the perfect supercell, with a search for lower electronic states, in our DFT code (577 atoms): 120 s on one H100.", "HSE06 single point of the defect in the perfect supercell, with a search for lower electronic states, in our DFT code, 2 runs (577 atoms): 115 to 360 s each on one H200.", "HSE06 single point of the host alone in the perfect supercell, with a search for lower electronic states, in our DFT code (576 atoms): 87 s on one H200.", "dielectric-dependent r²SCAN hybrid single point of the defect in the perfect supercell, with a search for lower electronic states, in our DFT code (577 atoms): 143 s on one H200.", "dielectric-dependent r²SCAN hybrid single point of the host alone in the perfect supercell, with a search for lower electronic states, in our DFT code (576 atoms): 114 s on one H200."]}